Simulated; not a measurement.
{"material": "monolayer InSe on Ni(100)", "family": "contacts to monolayer semiconductors", "design": {"channel": "InSe", "contact": "Ni", "face": "(100)"}, "system": "monolayer InSe on Ni(100)", "channel": "InSe", "contact": "Ni", "contact_structure": "fcc", "contact_face": "(100)", "method": "One unstrained sheet on a slab of the contact, relaxed in r²SCAN+rVV10 by our DFT code, with 0.1 eV of Gaussian smearing, from a structure that the learned potential PET-MAD had chosen and relaxed. The free sheet's HSE06 band edges, with spin–orbit shifts from r²SCAN in VASP, are placed by the electrostatic potential at the sheet's innermost atoms. The values are the cells' weighted mean.", "check_against_measurements": {"summary": "Against published spectra of 18 monolayers on clean conductors (such as those of Bruix et al.), hole barriers were 0.20 eV off (root mean square, and 0.64 at worst), and the change from one channel to another 0.13 eV off, while three monolayer transistors' electron barriers (Xing et al. and Liu et al.) were 0.16 to 0.63 eV under the calculated ones. The change from one contact to another is much less sure: in those spectra it was 0.23 eV off, no better than predicting no change (0.20), and in devices, mostly of thicker flakes that were calculated as one sheet, it was 0.34 eV off against 0.42, a gain that rests on one laboratory's series, with only 5 of 14 large calculated changes measured at half their size or more. One more measured contact gave no result, as its relaxation didn't settle. A later comparison, with one spectrum each of MoSSe, WSSe, PtTe₂, phosphorene, arsenene and PbI₂ (such as that of Sakano et al.), was worse: their hole barriers were 0.38 eV off (0.73 for phosphorene), and a change of channel 0.41 eV, against 0.73 for predicting none. Beyond those, only the dichalcogenides of Mo and W, PtSe₂, InSe and GaSe were compared. The other properties, the metallic compounds and most of the other contacts weren't.", "properties": {"electron barrier": {"bar": "missed, with an error of 0.23 eV in a change of contact in spectra, against 0.20 for predicting no change, though it met the bar in devices and, over all the spectra, for a change of channel", "least_change_taken_as_resolved": "0.45 eV"}, "hole barrier": {"bar": "missed, with an error of 0.23 eV in a change of contact in spectra, against 0.20 for predicting no change, though it met the bar in devices and, over all the spectra, for a change of channel", "least_change_taken_as_resolved": "0.45 eV"}}, "failed": {"a barrier's change between two contacts, against spectra": "an error in a change of 0.23 eV, against a bar of 0.40 and 0.20 for predicting no change, though it beat that against devices"}}, "limits": "This is an ideal, clean and static contact to an undoped sheet, unlike a metal that is evaporated straight onto one. The free sheet's edges are moved rigidly, which leaves out the contact's screening of the gap and the mixing of their states. Barriers read from transistors can be far lower. Only pure Fe, Co and Ni have spin, and no charge density wave is looked for, though a contact's free top layer can relax into one. The sheet can shift one thin slab's work function by up to about 0.3 eV.", "caution": "Some of these results are doubtful; see the notes after them.", "definitions": "The electron barrier is the sheet's conduction edge less the Fermi level, and the hole barrier the Fermi level less its valence edge. The spacing is between the two facing planes of atoms. The work of separation parts the two without letting either relax.", "free_sheet": {"structure": "GaSe type", "lattice_A": [4.007, 4.007], "ionisation_energy_eV": 6.473, "electron_affinity_eV": 4.061}, "values": {"electron_barrier_eV": 0.506, "hole_barrier_eV": 1.906, "work_function_of_slab_underside_eV": 5.044, "vacuum_level_change_on_adding_sheet_eV": -0.477, "rigid_work_of_separation_J_per_m2": 1.836, "spacing_between_outer_planes_A": 1.985}, "cells": [{"contact_thickness": "5 planes", "contact_strains": [0.0116, 0.0012], "area_A2": 97.34, "weight": 0.5, "values": {"electron_barrier_eV": 0.501, "hole_barrier_eV": 1.911, "work_function_of_slab_underside_eV": 5.049, "vacuum_level_change_on_adding_sheet_eV": -0.485, "rigid_work_of_separation_J_per_m2": 1.806, "spacing_between_outer_planes_A": 1.991}, "largest_force_eV_per_A": 0.016, "structure_from_learned_potential": {"cell_A": [[0.0, 6.941, 0.0], [-14.025, -3.47, 0.0], [0.0, 0.0, 28.406]], "symbols": ["In", "In", "Se", "Se", "In", "In", "Se", "Se", "In", "In", "Se", "Se", "In", "In", "Se", "Se", "In", "In", "Se", "Se", "In", "In", "Se", "Se", "In", "In", "Se", "Se", "Ni", "Ni", "Ni", "Ni", "Ni", "Ni", "Ni", "Ni", "Ni", "Ni", "Ni", "Ni", "Ni", "Ni", "Ni", "Ni", "Ni", "Ni", "Ni", "Ni", "Ni", "Ni", "Ni", "Ni", "Ni", "Ni", "Ni", "Ni", "Ni", "Ni", "Ni", "Ni", "Ni", "Ni", "Ni", "Ni", "Ni", "Ni", "Ni", "Ni", "Ni", "Ni", "Ni", "Ni", "Ni", "Ni", "Ni", "Ni", "Ni", "Ni", "Ni", "Ni", "Ni", "Ni", "Ni", "Ni", "Ni", "Ni", "Ni", "Ni", "Ni", "Ni", "Ni", "Ni", "Ni", "Ni", "Ni", "Ni", "Ni", "Ni", "Ni", "Ni", "Ni", "Ni", "Ni", "Ni", "Ni", "Ni", "Ni", "Ni"], "positions_A": [[-15.789, 3.889, 19.022], [-15.778, 3.726, 15.931], [-15.79, 5.963, 20.819], [-15.772, 6.951, 15.312], [-11.712, 3.915, 20.005], [-11.366, 3.975, 17.234], [-11.841, 6.215, 21.32], [-11.702, 6.151, 15.732], [-13.756, 7.291, 19.844], [-13.728, 7.271, 17.065], [-13.957, 9.732, 20.772], [-13.117, 9.545, 15.787], [-7.77, 3.897, 20.126], [-7.64, 3.964, 17.295], [-7.757, 6.218, 21.406], [-8.045, 6.164, 15.792], [-9.779, 7.367, 20.131], [-9.881, 7.437, 17.301], [-9.79, 9.691, 21.405], [-9.48, 9.633, 15.79], [-3.8, 3.82, 19.841], [-3.79, 3.796, 17.06], [-3.592, 6.258, 20.776], [-4.412, 6.072, 15.786], [-5.835, 7.385, 20.008], [-6.16, 7.446, 17.235], [-5.711, 9.684, 21.32], [-5.818, 9.619, 15.728], [-0.02, 0.017, 13.847], [0.043, 3.466, 13.719], [-1.751, 1.728, 13.832], [-3.483, 0.017, 13.848], [-1.751, 5.234, 13.796], [-3.542, 3.467, 13.719], [-5.244, 1.702, 13.73], [-7.021, 0.007, 13.786], [-8.763, -1.748, 13.772], [-5.268, 5.213, 13.788], [-6.994, 3.464, 13.776], [-8.763, 1.722, 13.772], [-10.533, -0.006, 13.776], [-12.282, -1.768, 13.731], [-10.506, 3.478, 13.785], [-12.258, 1.743, 13.789], [-12.263, 3.469, 12.076], [-12.276, 0.015, 12.064], [-0.002, 1.708, 12.073], [-1.752, 0.008, 12.113], [-0.001, 5.227, 12.068], [-1.752, 3.466, 12.052], [-3.502, 1.707, 12.073], [-5.268, -0.001, 12.076], [-7.002, -1.739, 12.078], [-3.503, 5.227, 12.068], [-5.254, 3.485, 12.064], [-7.024, 1.722, 12.071], [-8.783, 0.006, 12.08], [-10.506, -1.748, 12.071], [-8.747, 3.476, 12.08], [-10.528, 1.732, 12.078], [-10.519, 3.47, 10.362], [-10.519, 0.0, 10.362], [-12.272, -1.735, 10.362], [0.0, 0.0, 10.362], [-12.272, 1.735, 10.362], [0.0, 3.47, 10.362], [-1.753, 1.735, 10.362], [-3.506, 0.0, 10.362], [-5.259, 5.205, 10.362], [-1.753, 5.205, 10.362], [-3.506, 3.47, 10.362], [-5.259, 1.735, 10.362], [-7.012, 0.0, 10.362], [-8.766, -1.735, 10.362], [-7.012, 3.47, 10.362], [-8.766, 1.735, 10.362], [-8.766, 3.47, 8.65], [-8.766, 0.0, 8.65], [-10.519, -1.735, 8.65], [-12.272, 3.47, 8.65], [-10.519, 1.735, 8.65], [-12.272, 0.0, 8.65], [0.0, 1.735, 8.65], [-1.753, 0.0, 8.65], [-3.506, 5.205, 8.65], [0.0, 5.205, 8.65], [-1.753, 3.47, 8.65], [-3.506, 1.735, 8.65], [-5.259, 0.0, 8.65], [-7.012, -1.735, 8.65], [-5.259, 3.47, 8.65], [-7.012, 1.735, 8.65], [-7.012, 3.47, 7.0], [-7.012, 0.0, 7.0], [-8.766, -1.735, 7.0], [-10.519, 3.47, 7.0], [-8.766, 1.735, 7.0], [-10.519, 0.0, 7.0], [-12.272, -1.735, 7.0], [0.0, 0.0, 7.0], [-1.753, 5.205, 7.0], [-12.272, 1.735, 7.0], [0.0, 3.47, 7.0], [-1.753, 1.735, 7.0], [-3.506, 0.0, 7.0], [-5.259, 5.205, 7.0], [-3.506, 3.47, 7.0], [-5.259, 1.735, 7.0]]}, "structure_after_dft": {"cell_A": [[0.0, 6.941, 0.0], [-14.025, -3.47, 0.0], [0.0, 0.0, 28.406]], "symbols": ["In", "In", "Se", "Se", "In", "In", "Se", "Se", "In", "In", "Se", "Se", "In", "In", "Se", "Se", "In", "In", "Se", "Se", "In", "In", "Se", "Se", "In", "In", "Se", "Se", "Ni", "Ni", "Ni", "Ni", "Ni", "Ni", "Ni", "Ni", "Ni", "Ni", "Ni", "Ni", "Ni", "Ni", "Ni", "Ni", "Ni", "Ni", "Ni", "Ni", "Ni", "Ni", "Ni", "Ni", "Ni", "Ni", "Ni", "Ni", "Ni", "Ni", "Ni", "Ni", "Ni", "Ni", "Ni", "Ni", "Ni", "Ni", "Ni", "Ni", "Ni", "Ni", "Ni", "Ni", "Ni", "Ni", "Ni", "Ni", "Ni", "Ni", "Ni", "Ni", "Ni", "Ni", "Ni", "Ni", "Ni", "Ni", "Ni", "Ni", "Ni", "Ni", "Ni", "Ni", "Ni", "Ni", "Ni", "Ni", "Ni", "Ni", "Ni", "Ni", "Ni", "Ni", "Ni", "Ni", "Ni", "Ni", "Ni", "Ni"], "positions_A": [[-15.784, 3.871, 19.009], [-15.779, 3.679, 15.927], [-15.785, 5.93, 20.847], [-15.778, 6.944, 15.42], [-11.716, 3.888, 20.074], [-11.367, 3.955, 17.313], [-11.826, 6.199, 21.359], [-11.729, 6.126, 15.799], [-13.754, 7.286, 19.926], [-13.714, 7.281, 17.153], [-13.976, 9.732, 20.809], [-13.096, 9.521, 15.853], [-7.777, 3.881, 20.158], [-7.607, 4.0, 17.339], [-7.761, 6.196, 21.445], [-8.068, 6.194, 15.842], [-9.771, 7.351, 20.157], [-9.922, 7.47, 17.337], [-9.786, 9.665, 21.447], [-9.463, 9.666, 15.844], [-3.792, 3.816, 19.927], [-3.819, 3.81, 17.153], [-3.57, 6.262, 20.807], [-4.435, 6.05, 15.854], [-5.831, 7.359, 20.074], [-6.165, 7.425, 17.311], [-5.72, 9.669, 21.36], [-5.803, 9.595, 15.797], [-0.028, 0.026, 13.84], [0.035, 3.465, 13.716], [-1.753, 1.738, 13.854], [-3.48, 0.027, 13.84], [-1.754, 5.218, 13.818], [-3.542, 3.465, 13.716], [-5.238, 1.726, 13.729], [-7.012, 0.013, 13.778], [-8.767, -1.738, 13.772], [-5.28, 5.21, 13.804], [-7.006, 3.461, 13.783], [-8.765, 1.733, 13.772], [-10.526, -0.008, 13.783], [-12.294, -1.744, 13.73], [-10.52, 3.483, 13.779], [-12.252, 1.739, 13.804], [-12.259, 3.474, 12.087], [-12.28, 0.02, 12.072], [0.003, 1.714, 12.072], [-1.753, 0.002, 12.116], [-0.004, 5.221, 12.083], [-1.753, 3.466, 12.068], [-3.509, 1.714, 12.072], [-5.272, 0.003, 12.086], [-6.994, -1.74, 12.089], [-3.502, 5.222, 12.083], [-5.251, 3.49, 12.072], [-7.031, 1.726, 12.077], [-8.786, 0.006, 12.089], [-10.501, -1.745, 12.077], [-8.745, 3.476, 12.089], [-10.538, 1.731, 12.089], [-10.519, 3.47, 10.359], [-10.519, 0.0, 10.359], [-12.272, -1.735, 10.359], [0.0, 0.0, 10.359], [-12.272, 1.735, 10.359], [0.0, 3.47, 10.359], [-1.753, 1.735, 10.359], [-3.506, 0.0, 10.359], [-5.259, 5.205, 10.359], [-1.753, 5.205, 10.359], [-3.506, 3.47, 10.359], [-5.259, 1.735, 10.359], [-7.012, 0.0, 10.359], [-8.766, -1.735, 10.359], [-7.012, 3.47, 10.359], [-8.766, 1.735, 10.359], [-8.766, 3.47, 8.615], [-8.766, 0.0, 8.615], [-10.519, -1.735, 8.615], [-12.272, 3.47, 8.615], [-10.519, 1.735, 8.615], [-12.272, 0.0, 8.615], [0.0, 1.735, 8.615], [-1.753, 0.0, 8.615], [-3.506, 5.205, 8.615], [0.0, 5.205, 8.615], [-1.753, 3.47, 8.615], [-3.506, 1.735, 8.615], [-5.259, 0.0, 8.615], [-7.012, -1.735, 8.615], [-5.259, 3.47, 8.615], [-7.012, 1.735, 8.615], [-7.012, 3.47, 6.958], [-7.012, 0.0, 6.958], [-8.766, -1.735, 6.958], [-10.519, 3.47, 6.958], [-8.766, 1.735, 6.958], [-10.519, 0.0, 6.958], [-12.272, -1.735, 6.958], [0.0, 0.0, 6.958], [-1.753, 5.205, 6.958], [-12.272, 1.735, 6.958], [0.0, 3.47, 6.958], [-1.753, 1.735, 6.958], [-3.506, 0.0, 6.958], [-5.259, 5.205, 6.958], [-3.506, 3.47, 6.958], [-5.259, 1.735, 6.958]]}}, {"contact_thickness": "6 planes", "contact_strains": [0.0116, 0.0012], "area_A2": 97.34, "weight": 0.5, "values": {"electron_barrier_eV": 0.511, "hole_barrier_eV": 1.901, "work_function_of_slab_underside_eV": 5.038, "vacuum_level_change_on_adding_sheet_eV": -0.468, "rigid_work_of_separation_J_per_m2": 1.866, "spacing_between_outer_planes_A": 1.979}, "largest_force_eV_per_A": 0.013, "structure_from_learned_potential": {"cell_A": [[0.0, 6.941, 0.0], [-14.025, -3.47, 0.0], [0.0, 0.0, 30.117]], "symbols": ["In", "In", "Se", "Se", "In", "In", "Se", "Se", "In", "In", "Se", "Se", "In", "In", "Se", "Se", "In", "In", "Se", "Se", "In", "In", "Se", "Se", "In", "In", "Se", "Se", "Ni", "Ni", "Ni", "Ni", "Ni", "Ni", "Ni", "Ni", "Ni", "Ni", "Ni", "Ni", "Ni", "Ni", "Ni", "Ni", "Ni", "Ni", "Ni", "Ni", "Ni", "Ni", "Ni", "Ni", "Ni", "Ni", "Ni", "Ni", "Ni", "Ni", "Ni", "Ni", "Ni", "Ni", "Ni", "Ni", "Ni", "Ni", "Ni", "Ni", "Ni", "Ni", "Ni", "Ni", "Ni", "Ni", "Ni", "Ni", "Ni", "Ni", "Ni", "Ni", "Ni", "Ni", "Ni", "Ni", "Ni", "Ni", "Ni", "Ni", "Ni", "Ni", "Ni", "Ni", "Ni", "Ni", "Ni", "Ni", "Ni", "Ni", "Ni", "Ni", "Ni", "Ni", "Ni", "Ni", "Ni", "Ni", "Ni", "Ni", "Ni", "Ni", "Ni", "Ni", "Ni", "Ni", "Ni", "Ni", "Ni", "Ni", "Ni", "Ni", "Ni", "Ni", "Ni", "Ni"], "positions_A": [[-25.736, 3.919, 21.714], [-25.391, 3.973, 18.943], [-25.864, 6.218, 23.031], [-25.725, 6.151, 17.444], [-21.795, 3.901, 21.837], [-21.669, 3.959, 19.007], [-21.781, 6.221, 23.117], [-22.066, 6.16, 17.503], [-23.802, 7.371, 21.842], [-23.901, 7.432, 19.013], [-23.815, 9.694, 23.115], [-23.507, 9.629, 17.501], [-17.826, 3.825, 21.554], [-17.818, 3.796, 18.772], [-17.616, 6.262, 22.491], [-18.437, 6.071, 17.496], [-19.858, 7.389, 21.721], [-20.183, 7.444, 18.948], [-19.737, 9.688, 23.033], [-19.846, 9.617, 17.442], [-13.754, 3.824, 21.555], [-13.727, 3.8, 18.774], [-13.955, 6.266, 22.483], [-13.119, 6.075, 17.498], [-15.79, 7.362, 20.734], [-15.78, 7.197, 17.641], [-15.79, 9.438, 22.528], [-15.773, 10.424, 17.023], [0.042, -0.003, 15.427], [-0.02, 3.487, 15.556], [-1.751, 1.763, 15.503], [-3.542, -0.003, 15.428], [-1.751, 5.2, 15.544], [-3.484, 3.487, 15.557], [-5.269, 1.741, 15.498], [-6.996, -0.006, 15.487], [-8.763, -1.749, 15.482], [-5.246, 5.174, 15.44], [-7.021, 3.476, 15.495], [-8.764, 1.721, 15.482], [-10.506, 0.006, 15.494], [-12.259, -1.728, 15.5], [-10.531, 3.464, 15.488], [-12.281, 1.704, 15.441], [-12.274, 3.485, 13.775], [-12.262, -0.001, 13.788], [-0.001, 1.757, 13.778], [-1.752, -0.005, 13.762], [-0.002, 5.178, 13.784], [-1.753, 3.479, 13.825], [-3.504, 1.757, 13.778], [-5.255, 0.014, 13.775], [-7.024, -1.748, 13.782], [-3.503, 5.178, 13.784], [-5.269, 3.47, 13.787], [-7.003, 1.731, 13.789], [-8.747, 0.005, 13.791], [-10.527, -1.739, 13.789], [-8.783, 3.476, 13.791], [-10.506, 1.723, 13.782], [-10.519, 3.47, 12.073], [-10.519, 0.0, 12.073], [-12.272, -1.735, 12.073], [0.0, 0.0, 12.073], [-12.272, 1.735, 12.073], [0.0, 3.47, 12.073], [-1.753, 1.735, 12.073], [-3.506, 0.0, 12.073], [-5.259, 5.205, 12.073], [-1.753, 5.205, 12.073], [-3.506, 3.47, 12.073], [-5.259, 1.735, 12.073], [-7.012, 0.0, 12.073], [-8.766, -1.735, 12.073], [-7.012, 3.47, 12.073], [-8.766, 1.735, 12.073], [-8.766, 3.47, 10.362], [-8.766, 0.0, 10.362], [-10.519, -1.735, 10.362], [-12.272, 3.47, 10.362], [-10.519, 1.735, 10.362], [-12.272, 0.0, 10.362], [0.0, 1.735, 10.362], [-1.753, 0.0, 10.362], [-3.506, 5.205, 10.362], [0.0, 5.205, 10.362], [-1.753, 3.47, 10.362], [-3.506, 1.735, 10.362], [-5.259, 0.0, 10.362], [-7.012, -1.735, 10.362], [-5.259, 3.47, 10.362], [-7.012, 1.735, 10.362], [-7.012, 3.47, 8.651], [-7.012, 0.0, 8.651], [-8.766, -1.735, 8.651], [-10.519, 3.47, 8.651], [-8.766, 1.735, 8.651], [-10.519, 0.0, 8.651], [-12.272, -1.735, 8.651], [0.0, 0.0, 8.651], [-1.753, 5.205, 8.651], [-12.272, 1.735, 8.651], [0.0, 3.47, 8.651], [-1.753, 1.735, 8.651], [-3.506, 0.0, 8.651], [-5.259, 5.205, 8.651], [-3.506, 3.47, 8.651], [-5.259, 1.735, 8.651], [-5.259, 3.47, 7.0], [-5.259, 0.0, 7.0], [-7.012, -1.735, 7.0], [-8.766, 3.47, 7.0], [-7.012, 1.735, 7.0], [-8.766, 0.0, 7.0], [-10.519, -1.735, 7.0], [-12.272, 3.47, 7.0], [0.0, 5.205, 7.0], [-10.519, 1.735, 7.0], [-12.272, 0.0, 7.0], [0.0, 1.735, 7.0], [-1.753, 0.0, 7.0], [-3.506, 5.205, 7.0], [-1.753, 3.47, 7.0], [-3.506, 1.735, 7.0]]}, "structure_after_dft": {"cell_A": [[0.0, 6.941, 0.0], [-14.025, -3.47, 0.0], [0.0, 0.0, 30.117]], "symbols": ["In", "In", "Se", "Se", "In", "In", "Se", "Se", "In", "In", "Se", "Se", "In", "In", "Se", "Se", "In", "In", "Se", "Se", "In", "In", "Se", "Se", "In", "In", "Se", "Se", "Ni", "Ni", "Ni", "Ni", "Ni", "Ni", "Ni", "Ni", "Ni", "Ni", "Ni", "Ni", "Ni", "Ni", "Ni", "Ni", "Ni", "Ni", "Ni", "Ni", "Ni", "Ni", "Ni", "Ni", "Ni", "Ni", "Ni", "Ni", "Ni", "Ni", "Ni", "Ni", "Ni", "Ni", "Ni", "Ni", "Ni", "Ni", "Ni", "Ni", "Ni", "Ni", "Ni", "Ni", "Ni", "Ni", "Ni", "Ni", "Ni", "Ni", "Ni", "Ni", "Ni", "Ni", "Ni", "Ni", "Ni", "Ni", "Ni", "Ni", "Ni", "Ni", "Ni", "Ni", "Ni", "Ni", "Ni", "Ni", "Ni", "Ni", "Ni", "Ni", "Ni", "Ni", "Ni", "Ni", "Ni", "Ni", "Ni", "Ni", "Ni", "Ni", "Ni", "Ni", "Ni", "Ni", "Ni", "Ni", "Ni", "Ni", "Ni", "Ni", "Ni", "Ni", "Ni", "Ni"], "positions_A": [[-25.731, 3.871, 21.783], [-25.372, 3.978, 19.023], [-25.852, 6.181, 23.07], [-25.759, 6.142, 17.502], [-21.802, 3.86, 21.874], [-21.616, 4.039, 19.055], [-21.78, 6.175, 23.165], [-22.117, 6.226, 17.549], [-23.788, 7.33, 21.873], [-23.968, 7.509, 19.053], [-23.811, 9.645, 23.165], [-23.468, 9.697, 17.549], [-17.82, 3.796, 21.627], [-17.849, 3.833, 18.856], [-17.59, 6.247, 22.497], [-18.483, 6.07, 17.558], [-19.86, 7.341, 21.782], [-20.213, 7.449, 19.022], [-19.739, 9.651, 23.07], [-19.826, 9.612, 17.501], [-13.746, 3.796, 21.627], [-13.712, 3.832, 18.856], [-13.976, 6.246, 22.497], [-13.076, 6.069, 17.558], [-15.782, 7.319, 20.701], [-15.779, 7.139, 17.635], [-15.783, 9.377, 22.533], [-15.78, 10.417, 17.128], [0.035, -0.005, 15.436], [-0.026, 3.496, 15.557], [-1.753, 1.748, 15.534], [-3.542, -0.004, 15.435], [-1.753, 5.208, 15.568], [-3.481, 3.496, 15.557], [-5.279, 1.739, 15.517], [-7.006, -0.008, 15.5], [-8.765, -1.738, 15.489], [-5.238, 5.195, 15.446], [-7.01, 3.483, 15.496], [-8.767, 1.732, 15.489], [-10.522, 0.013, 15.496], [-12.253, -1.731, 15.517], [-10.527, 3.463, 15.501], [-12.293, 1.724, 15.446], [-12.279, 3.489, 13.789], [-12.26, 0.003, 13.801], [-0.003, 1.751, 13.798], [-1.753, -0.004, 13.784], [0.001, 5.185, 13.788], [-1.754, 3.471, 13.832], [-3.504, 1.751, 13.797], [-5.252, 0.019, 13.789], [-7.03, -1.744, 13.793], [-3.507, 5.185, 13.788], [-5.272, 3.474, 13.801], [-6.996, 1.73, 13.804], [-8.746, 0.005, 13.805], [-10.536, -1.74, 13.804], [-8.785, 3.476, 13.805], [-10.502, 1.726, 13.793], [-10.519, 3.47, 12.077], [-10.519, 0.0, 12.077], [-12.272, -1.735, 12.077], [0.0, 0.0, 12.077], [-12.272, 1.735, 12.077], [0.0, 3.47, 12.077], [-1.753, 1.735, 12.077], [-3.506, 0.0, 12.077], [-5.259, 5.205, 12.077], [-1.753, 5.205, 12.077], [-3.506, 3.47, 12.077], [-5.259, 1.735, 12.077], [-7.012, 0.0, 12.077], [-8.766, -1.735, 12.077], [-7.012, 3.47, 12.077], [-8.766, 1.735, 12.077], [-8.766, 3.47, 10.354], [-8.766, 0.0, 10.354], [-10.519, -1.735, 10.354], [-12.272, 3.47, 10.354], [-10.519, 1.735, 10.354], [-12.272, 0.0, 10.354], [0.0, 1.735, 10.354], [-1.753, 0.0, 10.354], [-3.506, 5.205, 10.354], [0.0, 5.205, 10.354], [-1.753, 3.47, 10.354], [-3.506, 1.735, 10.354], [-5.259, 0.0, 10.354], [-7.012, -1.735, 10.354], [-5.259, 3.47, 10.354], [-7.012, 1.735, 10.354], [-7.012, 3.47, 8.613], [-7.012, 0.0, 8.613], [-8.766, -1.735, 8.613], [-10.519, 3.47, 8.613], [-8.766, 1.735, 8.613], [-10.519, 0.0, 8.613], [-12.272, -1.735, 8.613], [0.0, 0.0, 8.613], [-1.753, 5.205, 8.613], [-12.272, 1.735, 8.613], [0.0, 3.47, 8.613], [-1.753, 1.735, 8.613], [-3.506, 0.0, 8.613], [-5.259, 5.205, 8.613], [-3.506, 3.47, 8.613], [-5.259, 1.735, 8.613], [-5.259, 3.47, 6.957], [-5.259, 0.0, 6.957], [-7.012, -1.735, 6.957], [-8.766, 3.47, 6.957], [-7.012, 1.735, 6.957], [-8.766, 0.0, 6.957], [-10.519, -1.735, 6.957], [-12.272, 3.47, 6.957], [0.0, 5.205, 6.957], [-10.519, 1.735, 6.957], [-12.272, 0.0, 6.957], [0.0, 1.735, 6.957], [-1.753, 0.0, 6.957], [-3.506, 5.205, 6.957], [-1.753, 3.47, 6.957], [-3.506, 1.735, 6.957]]}}], "notes_on_the_results": {"notes": ["a bond in the sheet has changed by over 10%, so the barriers only say where the free sheet's edges would lie"]}, "run_times": ["starting structure from the learned potential PET-MAD, 2 runs (108 to 124 atoms): 120 to 191 s each on 16 vCPUs (AMD EPYC).", "r²SCAN+rVV10 relaxation in our DFT code, 2 runs (108 to 124 atoms): 1,528 to 2,644 s each on 60 vCPUs (AMD EPYC).", "r²SCAN+rVV10 single point in our DFT code, 2 runs (108 to 124 atoms): 6,315 to 9,982 s each on 60 vCPUs (AMD EPYC).", "r²SCAN+rVV10 single points on the whole and its two parts in our DFT code, 2 runs (108 to 124 atoms): 1,240 to 2,267 s each on 60 vCPUs (AMD EPYC)."]}